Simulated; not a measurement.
{"formula": "Ca2CePuN4", "space_group": "P2/m", "property": "band gap", "method": {"name": "HSE06, without phonons or spin–orbit coupling", "program": "dft", "known_error": "We have no test on such magnets, and in our tests on four magnetic dioxides of actinides HSE06 missed the measured gap by 0.3 eV on average."}, "notes": ["HSE06 with spin–orbit coupling isn't set up here for magnets.", "Spin–orbit coupling, which is left out, splits a partly filled f shell, and may change this gap markedly.", "Coordinates of k are in the reciprocal axes of the conventional cell.", "The remaining notes are on the crystal's structure and ground state.", "A partly filled 5f shell has several states in r²SCAN, and a calculation can end in one that is up to 0.1 eV per atom above the lowest, with another gap and another ranking of the magnetic orders.", "r²SCAN puts the filled 5f levels of plutonium too high and the empty ones too low, so the real gap may be much wider than r²SCAN's.", "r²SCAN can choose the wrong magnetic order, or give one to a crystal that really has none."], "caution": "The crystal's structure or ground state is in some doubt; see the notes after the results.", "structure": {"cell": {"a": 6.065, "b": 3.528, "c": 6.128, "beta": 110.08}, "sites": [["Ca", "1a", 0, 0, 0], ["Ca", "1f", 0, 0.5, 0.5], ["Ce", "1e", 0.5, 0.5, 0], ["Pu", "1g", 0.5, 0, 0.5], ["N", "2m", 0.2769, 0, 0.7584], ["N", "2n", 0.2812, 0.5, 0.2687]], "relaxed_in": "r²SCAN", "starting_structure": "a calculated one from the Alexandria database"}, "values": {"band_gap_eV": 1.41, "gap_type": "direct", "valence_top_at": "zone-boundary point k = (0.5, 0.5, −0.5)", "conduction_bottom_at": "zone-boundary point k = (0.5, 0.5, −0.5)", "least_direct_gap_eV": 1.41, "band_gap_with_spin_orbit_eV": null}, "ground_state": {"method": "r²SCAN", "program": "dft", "energy_above_hull_meV_per_atom": 0, "band_gap_eV": 0.6, "band_gap_with_spin_orbit_eV": 0.65, "magnetic_order": "ferromagnetic", "kind_of_order_is_decided_in_this_method": false}, "notes_on_the_results": {"notes": ["Both edges belong to the majority spin.", "The remaining notes are on the crystal's structure and ground state.", "The ground state's moments on plutonium are the spins alone, without the orbital moments that spin–orbit coupling brings. The real moments on plutonium, and their order, may be quite different, or they may vanish.", "The magnetic order is undecided, since the lowest states are too close to rank with confidence.", "The gap depends on the order: in r²SCAN and on the same k-points, another state, with opposed spins and no net moment, has a gap that is 0.15 eV wider."]}, "run_times": {"this_property": ["HSE06 single point with band energies, 2 runs (8 atoms, 54 k-points, bands at 8 k-points, spin-polarised): 2.5 to 4.3 min each on 16 vCPUs (Intel Xeon).", "PBEsol+U single point, 2 runs (8 atoms, 24 k-points, spin-polarised): 16 to 21 s each on 4 vCPUs (Intel Xeon).", "PBEsol+U search for the lowest filling of the orbitals (8 atoms, 24 k-points, spin-polarised, light settings): 2.1 min on 4 vCPUs (Intel Xeon).", "Together these used 2.0 vCPU-hours."]}}